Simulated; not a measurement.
{"formula": "LaIrCuSi2", "space_group": "I-4m2", "property": "plasma frequency and Fermi velocity", "method": {"name": "r²SCAN", "program": "The DFT code and BoltzTraP2 26.3.1", "known_error": "In our tests on 28 metals, its plasma frequencies missed the measured ones by 13% in the median and were mostly too high, most of all in the magnets Fe and FeSn, at 1.7 and 2.6 times the measured."}, "notes": ["BoltzTraP2 interpolated the bands from 210 irreducible k-points. The sums over the Fermi surface are at 300 K, without spin–orbit coupling. The plasma frequency is Drude's, unscreened. All electrons are taken to have one mean free path λ, which isn't calculated. Correlations that make electrons heavier are left out."], "values": {"plasma_frequency_eV": 4.37, "rms_fermi_velocity_1e5_m_per_s": 5.33, "resistivity_times_mean_free_path_1e-16_ohm_m2": 14.9, "lowest_plasma_frequency_eV": 3.77, "highest_plasma_frequency_eV": 5.36, "resistivity_times_mean_free_path_along_best_axis_1e-16_ohm_m2": 10.8, "resistivity_times_mean_free_path_along_worst_axis_1e-16_ohm_m2": 18.4}, "structure": {"cell": {"a": 4.151, "c": 10.111}, "sites": [["La", "2a", 0, 0, 0], ["Ir", "2c", 0, 0.5, 0.25], ["Cu", "2d", 0, 0.5, 0.75], ["Si", "4e", 0, 0, 0.3735]], "relaxed_in": "r²SCAN", "starting_structure": "a calculated one from the Open Quantum Materials Database"}, "ground_state": {"method": "r²SCAN", "program": "dft", "energy_above_hull_meV_per_atom": 91, "magnetic_order": "none"}, "notes_on_the_results": {"notes": ["The plasma frequency is 3.77 eV in the ab plane and 5.36 along c, with a root mean square of 4.37. On their own k-mesh, these sums have 0.45 states per eV and atom at the Fermi level.", "The resistivity times λ is 18.4 × 10⁻¹⁶ Ω m² in the ab plane and 10.8 along c, with a harmonic mean of 14.9."]}, "run_times": {"this_property": ["r²SCAN single point with band energies, 3 runs (5 atoms, 512 k-points): from 9 s (bands at 89 k-points) to 17 s (bands at 210 k-points) on 4 vCPUs, summing to 42 s.", "BoltzTraP2, band interpolation and Boltzmann transport, 2 runs (5 atoms, 4 bands): 7 s (210 irreducible k-points) and 8 s (89 irreducible k-points) on 4 vCPUs (AMD EPYC).", "Together these used 3.8 vCPU-minutes."]}}